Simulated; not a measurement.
{"film": "amorphous InGaZnO₄ (cooled at 270 K/ps)", "defect": "one H in an oxygen vacancy", "method": "Plane-wave PAW DFT in VASP 6.6.1, with the potentials In_d, Ga_d_GW, Zn, O and H, at 450 eV, in a periodic amorphous cell of about 72 metal atoms, made self-consistent at the one k-point (¼, ¼, ¼). Each run begins with a rough one in PBEsol, which in a charged cell gives a BRMIX warning, as it starts from neutral atoms. Every run is a single point at a structure that r²SCAN relaxed in our DFT code, in a cell that a learned potential had quenched. A defect's structure is a minimum from a search about one site. It needn't be the lowest there, nor its charge the stable one. The cell has one defect for about 100 O, and a uniform background cancels any charge. Its O are matched to the perfect film's by the least movement, which also names any vacant site, and a distance from the defect is from the nearest of that site and its H. r²SCAN and LAK are meta-GGAs, and HSE06 is a screened hybrid. A quadrupole coupling, as NMR sees it, is C_Q = eQV_zz/h, where V_zz is the largest principal value in size of the electric field gradient at the nucleus, with the atoms at rest and no spin. η is that tensor's asymmetry, from 0 to 1, and near 1 the sign of C_Q means little. Q is 2.85783 for ²H, −25.58 for ¹⁷O, 772 for ¹¹⁵In, 107 for ⁷¹Ga and 122 for ⁶⁷Zn, in mb (Pyykkö, Mol. Phys. 116, 1328, 2018), the last good to 8%. The cores are frozen, so their polarisation is left out. The atoms described are any H, any hydroxyl's O, the nearest metal to any H on metal and, where electrons are trapped, the nearby metal or pair of metals whose spheres gain most s electrons in r²SCAN. Beside an H, those must also match the metals that hold the electrons in our DFT code. If that leaves no O or no metal, the most changed one is added, which is that within 4 Å whose 1s level the defect moves most, up or down. In, Ga and Zn count as bonded to O within 2.65, 2.35 and 2.5 Å, and to H within 2.45, 2.2 and 2.25, and H to O within 1.3.", "film's_making": "The film is modelled by 8 cubic, periodic and stoichiometric cells of 168 atoms, with no surface and no hydrogen of their own. A learned potential cooled each from a melt, at 270 K/ps from 1,900 to 700 K, at no pressure. r²SCAN relaxed the cells to zero pressure, though a cube keeps a shear stress of about 1 GPa, and aged them: it put a vacancy (neutral, and +2) or a proton at each O, or a hydride beside each metal atom, relaxed, undid that and relaxed again, and kept any form that was over 0.04 eV lower with no O–O or metal–metal bond. A wider search can still find lower ones. A sputtered or ALD film isn't made so, and its structure may differ.", "known_errors": "Against PySCF's r²SCAN with all electrons in 11 small molecules, the gradients at In, Ga and Zn were on average 10 to 12% too small with the usual potentials, and 2 to 4% with semicore ones, which free the next s and p shells. With either they were about 4% too small at O, and 3% too large at H. In four cells of amorphous InGaZnO₄, semicore potentials raised In's by 10%, Ga's by 9% and Zn's by 4%. No value here is corrected for that. In five defects' cells with the usual potentials, a cutoff of 600 eV or four k-points moved an element's in r²SCAN by under 1% on average. No larger cell was tried, and no second code has repeated a film.", "lab_check": "Against seven measured couplings of Zn, Ga and O in crystalline oxides and hydroxides, r²SCAN's median miss was 20%, which misses our bar of 15%, LAK's 20% and HSE06's 18%. r²SCAN's were 20 to 26% too small at three Ga, 43% at the one Zn, and up to 17% too large at three O. With semicore potentials, which we tried afterwards, its median miss was 18%. We found none at In or H, or in a film.", "series": "Quadrupole couplings: single H atoms in oxygen vacancies in amorphous InGaZnO₄ (cooled at 270 K/ps)", "cell": {"name": "cell 4, site 121", "atoms_with_no_defect": "In24 Ga24 Zn24 O96", "side_Å": 12.87, "film's_density_g/cm³": 5.75}, "charge": "+1", "hydrogen_is": "H on metal", "metals_about_the_vacant_site_in_the_perfect_film": "InGaZn", "atoms_within_4_Å_of_the_defect_or_described_below,_by_their_numbers_in_this_cell,_xyz_in_Å": "the vacant site: 0.24 -0.03 0.01; H 167: 0.00 0.00 0.00; Zn 62: -0.25 1.73 0.42; Ga 42: 0.11 -0.72 1.69; In 2: -0.67 -0.19 -2.02; O 150: 0.56 1.18 2.18; O 124: 0.84 1.25 -2.19; O 76: 0.52 -2.50 0.83; O 108: -1.70 -0.86 1.96; O 164: -2.21 1.78 0.85; O 119: -2.14 -1.65 -1.28; O 92: 0.33 -2.02 -2.30; O 123: 2.74 -1.36 -1.26; Ga 39: -2.59 -1.71 0.54; Zn 50: 2.68 1.30 -1.54; Ga 32: 2.17 -2.60 -0.03; O 116: 2.36 2.49 -0.07; O 115: -2.42 1.09 -2.15; O 109: 1.06 -1.33 3.16; O 152: -0.55 3.46 -0.47; Ga 30: 2.02 -1.88 -2.92", "about_this_form": ["The perfect film here is a lower form of the cell, to which the search for this defect led."], "nuclei": [{"nucleus": "²H of atom 167", "is": "an H on metal", "neighbours_(and_how_many_O_each_metal_has)": "Zn at 1.80 Å (3 O), Ga at 1.84 Å (4 O), In at 2.13 Å (5 O); nearest O at 2.54 and 2.66 Å", "C_Q_MHz": {"r²SCAN": -0.037, "LAK": -0.038, "HSE06": -0.039}, "η": {"r²SCAN": 0.58, "LAK": 0.59, "HSE06": 0.58}}, {"nucleus": "¹⁷O of atom 150", "is": "the most changed O within 4 Å", "neighbours_(and_how_many_O_each_metal_has)": "Zn at 2.01 Å (3 O), Ga at 2.02 Å (4 O), Zn at 2.08 Å (4 O), In at 2.19 Å (5 O)", "from_the_defect_Å": 2.51, "in_the_perfect_film": "Zn at 1.98 Å (4 O), Zn at 2.01 Å (4 O), In at 2.13 Å (5 O), Ga at 2.17 Å (5 O)", "moved_from_there_Å": 0.24, "in_the_perfect_film_in_r²SCAN": {"C_Q_MHz": 5.3, "η": 0.05}, "C_Q_MHz": {"r²SCAN": 5.82, "LAK": 5.34, "HSE06": 6.07}, "η": {"r²SCAN": 0.25, "LAK": 0.28, "HSE06": 0.24}}, {"nucleus": "⁶⁷Zn of atom 62", "is": "the nearest metal to an H on metal", "neighbours": "O at 1.97, 2.01 and 2.01 Å; H at 1.80 Å; nearest metal Ga at 2.78 Å", "from_the_defect_Å": 1.8, "in_the_perfect_film": "O at 1.93, 1.98, 2.01 and 2.07 Å; nearest metal Ga at 2.79 Å", "moved_from_there_Å": 0.11, "in_the_perfect_film_in_r²SCAN": {"C_Q_MHz": -21.9, "η": 0.3}, "C_Q_MHz": {"r²SCAN": -20.0, "LAK": -20.5, "HSE06": -20.8}, "η": {"r²SCAN": 0.76, "LAK": 0.75, "HSE06": 0.7}}], "other_atoms_within_4_Å": {"columns": "the atom (and its neighbours), its distance from the defect in Å, C_Q in MHz in the perfect film in r²SCAN, the same here in r²SCAN, LAK and HSE06, and η here in r²SCAN", "rows": ["Ga 42 (4 O and 1 H, was 5 O) 1.82 30.9 -17.4 -17.5 -17.9 0.22", "In 2 (5 O and 1 H, was 6 O) 2.13 77 203 204 215 0.26", "O 124 (InGaZn) 2.61 5.38 5.40 5.11 5.59 0.05", "O 76 (Ga2Zn, was Ga2Zn2) 2.62 -4.28 5.81 5.59 5.93 0.33", "O 108 (InGa2) 2.73 5.07 5.15 4.88 5.32 0.20", "O 164 (In3Zn) 2.96 -2.10 1.84 1.75 1.88 0.82", "O 119 (In3Ga) 3.00 -2.85 -2.58 -2.52 -2.63 0.78", "O 92 (In2Ga) 3.05 4.29 4.70 4.33 4.95 0.38", "O 123 (Ga2Zn) 3.09 4.15 3.85 3.63 4.00 0.65", "Ga 39 (4 O) 3.15 19.1 -18.0 -18.0 -18.5 0.95", "Zn 50 (3 O) 3.17 43.3 46.4 47.3 47.0 0.41", "Ga 32 (4 O) 3.22 -18.6 -12.2 -12.2 -12.7 0.56", "O 116 (In2Zn) 3.29 3.55 3.19 2.91 3.36 0.45", "O 115 (In2Ga) 3.41 4.72 4.95 4.71 5.14 0.15", "O 109 (In2GaZn) 3.51 -1.77 -1.31 -1.24 -1.39 0.29", "O 152 (In2Zn2) 3.53 2.37 2.19 1.99 2.34 0.32", "Ga 30 (4 O) 3.89 -15.9 -14.7 -14.7 -15.2 0.78"]}, "run_times": ["r²SCAN ground state, with core levels and field gradients, in VASP, 2 runs (168 atoms): 750 to 859 s each on 16 vCPUs (AMD EPYC).", "LAK ground state, with core levels and field gradients, in VASP (168 atoms): 727 s on 16 vCPUs (Intel Xeon).", "HSE06 ground state, with core levels and field gradients, in VASP (168 atoms): 3,420 s on 16 vCPUs (Intel Xeon)."]}